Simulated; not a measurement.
{"material": "amorphous B₀.₅Ti₀.₅O₁.₅N₀.₁₇ on 4H-SiC", "family": "amorphous insulators on GaN and silicon carbide", "design": {"channel": "4H-SiC", "host": "B", "guest": "Ti", "share": 0.5, "nitrogen": 0.1}, "what": "one periodic stack of amorphous B₀.₅Ti₀.₅O₁.₅N₀.₁₇ and 4H-SiC(0001), with two interfaces", "formula": "Ti20B20C120H24N8O70Si120", "method": "Quenched from the melt with the learned potential PET-MAD, and partly relaxed in r²SCAN with the channel's inner planes held. The barriers use this stack's line-up, HSE06 edges for the channel, and dielectric-dependent PBE0 edges for the vibrating glass. The channel is two mirrored halves, whose backs are capped with hydrogen and face each other across a gap.", "check_against_measurements": {"summary": "Barriers for holes were compared with 18 photoemission values from three groups, mostly of simple oxides on GaN. A change of insulator within one group's values was 0.63 eV off, against 1.03 eV for predicting no change, but among the metal oxides alone it was hardly better than predicting no change. Barriers for electrons failed the same check (1.6 eV off, no better than no change), and oxynitrides, the interface's own dipole and the other properties are unchecked.", "properties": {"barrier for holes": {"bar": "missed, with an error in a change of 0.63 eV, where 0.5 was allowed and predicting no change gives 1.03", "least_change_taken_as_resolved": "0.65 eV"}}, "failed": {"barrier for electrons": "an error in a change of 1.63 eV, against a bar of 0.50 and 1.60 for predicting no change"}}, "known_limit": "Against 12 measured cases on GaN and SiC, ten of this method's conduction edges were within about 0.8 eV, as often high as low. MgO's was about 3 eV too low, and that of an oxide of Al and Ti 1.5 eV too high. So a change in the barrier for electrons between insulators was no better than predicting none.", "caveats": ["By our own rule, a cell is partly crystallised if its cations' strongest Bragg peak is over half a perfect crystal's. Glassy ones have 0.15 to 0.4 of it, and some lie between.", "The hybrid's gaps of these glasses can miss those of real films by about 2 eV either way. Silica's is 9.9 eV against a measured 8.9 (Afanas'ev and Stesmans, 2000), and MgO's barriers on GaN are 2.3 eV for holes and 0.1 for electrons, against a measured 1.2 and 2.8 (Supardan and colleagues, 2019)."], "quench_ps": 13.8, "partly_crystallised": false, "strongest_bragg_peak_of_the_cations": 0.257, "barriers_ev": {"electrons": 0.184, "holes": 1.754}, "r2scan_gap_at_one_k_point_ev": 1.526, "largest_force_left_ev_angstrom": 0.108, "structure_from_learned_potential": {"lattice_angstrom": [[9.228, 5.328, 0.0], [-9.228, 5.328, 0.0], [0.0, 0.0, 45.142]], "sites_fractional": [["Si", 0.9962, 0.5019, 0.6063], ["Si", 0.1603, 0.8344, 0.6054], ["Si", 0.9979, 0.9971, 0.6053], ["Si", 0.1643, 0.3347, 0.6065], ["Si", 0.3301, 0.6674, 0.6067], ["Si", 0.3265, 0.166, 0.6053], ["Si", 0.5019, 0.5015, 0.6058], ["Si", 0.663, 0.833, 0.6059], ["Si", 0.4914, 0.9962, 0.6085], ["Si", 0.6595, 0.3342, 0.607], ["Si", 0.8295, 0.6682, 0.6068], ["Si", 0.831, 0.1739, 0.6092], ["C", 0.1638, 0.6683, 0.5932], ["C", 0.3294, 0.0002, 0.5929], ["C", 0.1619, 0.1672, 0.5922], ["C", 0.3329, 0.5015, 0.5937], ["C", 0.4969, 0.8342, 0.5931], ["C", 0.4949, 0.332, 0.5923], ["C", 0.6654, 0.6686, 0.5918], ["C", 0.8314, 0.0041, 0.5949], ["C", 0.6607, 0.1659, 0.595], ["C", 0.8279, 0.4998, 0.5934], ["C", 0.9948, 0.8307, 0.5914], ["C", 0.9978, 0.3353, 0.5932], ["Si", 0.1662, 0.6669, 0.5511], ["Si", 0.3331, 0.0001, 0.5511], ["Si", 0.1658, 0.1669, 0.5508], ["Si", 0.3334, 0.5004, 0.5514], ["Si", 0.4994, 0.8335, 0.5513], ["Si", 0.4993, 0.333, 0.5508], ["Si", 0.6666, 0.667, 0.5507], ["Si", 0.833, 0.0012, 0.5518], ["Si", 0.6655, 0.1663, 0.5521], ["Si", 0.8322, 0.4999, 0.5514], ["Si", 0.9988, 0.8324, 0.5504], ["Si", 0.9993, 0.3333, 0.5514], ["C", 0.1667, 0.5, 0.5375], ["C", 0.3333, 0.8333, 0.5375], ["C", 0.1667, 1.0, 0.5375], ["C", 0.3333, 0.3333, 0.5375], ["C", 0.5, 0.6667, 0.5375], ["C", 0.5, 0.1667, 0.5375], ["C", 0.6667, 0.5, 0.5375], ["C", 0.8333, 0.8333, 0.5375], ["C", 0.6667, 1.0, 0.5375], ["C", 0.8333, 0.3333, 0.5375], ["C", 0.0, 0.6667, 0.5375], ["C", 0.0, 0.1667, 0.5375], ["Si", 0.1667, 0.5, 0.4955], ["Si", 0.3333, 0.8333, 0.4955], ["Si", 0.1667, 1.0, 0.4955], ["Si", 0.3333, 0.3333, 0.4955], ["Si", 0.5, 0.6667, 0.4955], ["Si", 0.5, 0.1667, 0.4955], ["Si", 0.6667, 0.5, 0.4955], ["Si", 0.8333, 0.8333, 0.4955], ["Si", 0.6667, 1.0, 0.4955], ["Si", 0.8333, 0.3333, 0.4955], ["Si", 0.0, 0.6667, 0.4955], ["Si", 0.0, 0.1667, 0.4955], ["C", 0.1667, 0.6667, 0.4815], ["C", 0.3333, 0.0, 0.4815], ["C", 0.1667, 0.1667, 0.4815], ["C", 0.3333, 0.5, 0.4815], ["C", 0.5, 0.8333, 0.4815], ["C", 0.5, 0.3333, 0.4815], ["C", 0.6667, 0.6667, 0.4815], ["C", 0.8333, 0.0, 0.4815], ["C", 0.6667, 0.1667, 0.4815], ["C", 0.8333, 0.5, 0.4815], ["C", 0.0, 0.8333, 0.4815], ["C", 0.0, 0.3333, 0.4815], ["Si", 0.1667, 0.6667, 0.4397], ["Si", 0.3333, 0.0, 0.4397], ["Si", 0.1667, 0.1667, 0.4397], ["Si", 0.3333, 0.5, 0.4397], ["Si", 0.5, 0.8333, 0.4397], ["Si", 0.5, 0.3333, 0.4397], ["Si", 0.6667, 0.6667, 0.4397], ["Si", 0.8333, 0.0, 0.4397], ["Si", 0.6667, 0.1667, 0.4397], ["Si", 0.8333, 0.5, 0.4397], ["Si", 0.0, 0.8333, 0.4397], ["Si", 0.0, 0.3333, 0.4397], ["C", 1.0, 0.5, 0.4259], ["C", 0.1667, 0.8333, 0.4259], ["C", 0.0, 0.0, 0.4259], ["C", 0.1667, 0.3333, 0.4259], ["C", 0.3333, 0.6667, 0.4259], ["C", 0.3333, 0.1667, 0.4259], ["C", 0.5, 0.5, 0.4259], ["C", 0.6667, 0.8333, 0.4259], ["C", 0.5, 1.0, 0.4259], ["C", 0.6667, 0.3333, 0.4259], ["C", 0.8333, 0.6667, 0.4259], ["C", 0.8333, 0.1667, 0.4259], ["Si", 1.0, 0.5, 0.384], ["Si", 0.1667, 0.8333, 0.384], ["Si", 0.0, 0.0, 0.384], ["Si", 0.1667, 0.3333, 0.384], ["Si", 0.3333, 0.6667, 0.384], ["Si", 0.3333, 0.1667, 0.384], ["Si", 0.5, 0.5, 0.384], ["Si", 0.6667, 0.8333, 0.384], ["Si", 0.5, 1.0, 0.384], ["Si", 0.6667, 0.3333, 0.384], ["Si", 0.8333, 0.6667, 0.384], ["Si", 0.8333, 0.1667, 0.384], ["C", 0.1667, 0.6667, 0.37], ["C", 0.3333, 0.0, 0.37], ["C", 0.1667, 0.1667, 0.37], ["C", 0.3333, 0.5, 0.37], ["C", 0.5, 0.8333, 0.37], ["C", 0.5, 0.3333, 0.37], ["C", 0.6667, 0.6667, 0.37], ["C", 0.8333, 0.0, 0.37], ["C", 0.6667, 0.1667, 0.37], ["C", 0.8333, 0.5, 0.37], ["C", 0.0, 0.8333, 0.37], ["C", 0.0, 0.3333, 0.37], ["H", 0.1667, 0.6667, 0.3463], ["H", 0.3333, 0.0, 0.3463], ["H", 0.1667, 0.1667, 0.3463], ["H", 0.3333, 0.5, 0.3463], ["H", 0.5, 0.8333, 0.3463], ["H", 0.5, 0.3333, 0.3463], ["H", 0.6667, 0.6667, 0.3463], ["H", 0.8333, 0.0, 0.3463], ["H", 0.6667, 0.1667, 0.3463], ["H", 0.8333, 0.5, 0.3463], ["H", 0.0, 0.8333, 0.3463], ["H", 0.0, 0.3333, 0.3463], ["Si", 0.9988, 0.5, 0.9985], ["Si", 0.1723, 0.8388, 0.0001], ["Si", 0.9967, 0.0016, 0.0002], ["Si", 0.1655, 0.3359, 0.0002], ["Si", 0.3325, 0.6666, 0.9997], ["Si", 0.3298, 0.161, 0.9991], ["Si", 0.4996, 0.5025, 0.999], ["Si", 0.6639, 0.8321, 0.9994], ["Si", 0.4981, 0.0048, 0.9984], ["Si", 0.6678, 0.3354, 0.0002], ["Si", 0.8367, 0.6683, 1.0], ["Si", 0.8345, 0.1644, 0.0014], ["C", 0.1649, 0.6666, 0.0129], ["C", 0.3351, 0.0015, 0.0154], ["C", 0.1658, 0.1678, 0.0132], ["C", 0.3332, 0.5005, 0.0141], ["C", 0.4989, 0.836, 0.0131], ["C", 0.498, 0.3333, 0.0122], ["C", 0.6678, 0.6673, 0.0134], ["C", 0.83, 0.9974, 0.0146], ["C", 0.6683, 0.1672, 0.0133], ["C", 0.8342, 0.5008, 0.0139], ["C", 0.0025, 0.8371, 0.0133], ["C", 0.9982, 0.3342, 0.0142], ["Si", 0.1663, 0.6665, 0.0552], ["Si", 0.3338, 0.0001, 0.0561], ["Si", 0.1668, 0.1668, 0.0554], ["Si", 0.3335, 0.5001, 0.0556], ["Si", 0.4996, 0.8341, 0.0552], ["Si", 0.4994, 0.3333, 0.055], ["Si", 0.6667, 0.6667, 0.0554], ["Si", 0.8324, 0.9991, 0.0561], ["Si", 0.6666, 0.1664, 0.0555], ["Si", 0.8337, 0.5001, 0.0556], ["Si", 0.0007, 0.8344, 0.0555], ["Si", 0.9996, 0.3339, 0.0558], ["C", 0.1667, 0.5, 0.0696], ["C", 0.3333, 0.8333, 0.0696], ["C", 0.1667, 1.0, 0.0696], ["C", 0.3333, 0.3333, 0.0696], ["C", 0.5, 0.6667, 0.0696], ["C", 0.5, 0.1667, 0.0696], ["C", 0.6667, 0.5, 0.0696], ["C", 0.8333, 0.8333, 0.0696], ["C", 0.6667, 1.0, 0.0696], ["C", 0.8333, 0.3333, 0.0696], ["C", 0.0, 0.6667, 0.0696], ["C", 0.0, 0.1667, 0.0696], ["Si", 0.1667, 0.5, 0.1116], ["Si", 0.3333, 0.8333, 0.1116], ["Si", 0.1667, 1.0, 0.1116], ["Si", 0.3333, 0.3333, 0.1116], ["Si", 0.5, 0.6667, 0.1116], ["Si", 0.5, 0.1667, 0.1116], ["Si", 0.6667, 0.5, 0.1116], ["Si", 0.8333, 0.8333, 0.1116], ["Si", 0.6667, 1.0, 0.1116], ["Si", 0.8333, 0.3333, 0.1116], ["Si", 0.0, 0.6667, 0.1116], ["Si", 0.0, 0.1667, 0.1116], ["C", 0.1667, 0.6667, 0.1255], ["C", 0.3333, 0.0, 0.1255], ["C", 0.1667, 0.1667, 0.1255], ["C", 0.3333, 0.5, 0.1255], ["C", 0.5, 0.8333, 0.1255], ["C", 0.5, 0.3333, 0.1255], ["C", 0.6667, 0.6667, 0.1255], ["C", 0.8333, 0.0, 0.1255], ["C", 0.6667, 0.1667, 0.1255], ["C", 0.8333, 0.5, 0.1255], ["C", 0.0, 0.8333, 0.1255], ["C", 0.0, 0.3333, 0.1255], ["Si", 0.1667, 0.6667, 0.1673], ["Si", 0.3333, 0.0, 0.1673], ["Si", 0.1667, 0.1667, 0.1673], ["Si", 0.3333, 0.5, 0.1673], ["Si", 0.5, 0.8333, 0.1673], ["Si", 0.5, 0.3333, 0.1673], ["Si", 0.6667, 0.6667, 0.1673], ["Si", 0.8333, 0.0, 0.1673], ["Si", 0.6667, 0.1667, 0.1673], ["Si", 0.8333, 0.5, 0.1673], ["Si", 0.0, 0.8333, 0.1673], ["Si", 0.0, 0.3333, 0.1673], ["C", 1.0, 0.5, 0.1812], ["C", 0.1667, 0.8333, 0.1812], ["C", 0.0, 0.0, 0.1812], ["C", 0.1667, 0.3333, 0.1812], ["C", 0.3333, 0.6667, 0.1812], ["C", 0.3333, 0.1667, 0.1812], ["C", 0.5, 0.5, 0.1812], ["C", 0.6667, 0.8333, 0.1812], ["C", 0.5, 1.0, 0.1812], ["C", 0.6667, 0.3333, 0.1812], ["C", 0.8333, 0.6667, 0.1812], ["C", 0.8333, 0.1667, 0.1812], ["Si", 1.0, 0.5, 0.2231], ["Si", 0.1667, 0.8333, 0.2231], ["Si", 0.0, 0.0, 0.2231], ["Si", 0.1667, 0.3333, 0.2231], ["Si", 0.3333, 0.6667, 0.2231], ["Si", 0.3333, 0.1667, 0.2231], ["Si", 0.5, 0.5, 0.2231], ["Si", 0.6667, 0.8333, 0.2231], ["Si", 0.5, 1.0, 0.2231], ["Si", 0.6667, 0.3333, 0.2231], ["Si", 0.8333, 0.6667, 0.2231], ["Si", 0.8333, 0.1667, 0.2231], ["C", 0.1667, 0.6667, 0.2371], ["C", 0.3333, 0.0, 0.2371], ["C", 0.1667, 0.1667, 0.2371], ["C", 0.3333, 0.5, 0.2371], ["C", 0.5, 0.8333, 0.2371], ["C", 0.5, 0.3333, 0.2371], ["C", 0.6667, 0.6667, 0.2371], ["C", 0.8333, 0.0, 0.2371], ["C", 0.6667, 0.1667, 0.2371], ["C", 0.8333, 0.5, 0.2371], ["C", 0.0, 0.8333, 0.2371], ["C", 0.0, 0.3333, 0.2371], ["H", 0.1667, 0.6667, 0.2608], ["H", 0.3333, 0.0, 0.2608], ["H", 0.1667, 0.1667, 0.2608], ["H", 0.3333, 0.5, 0.2608], ["H", 0.5, 0.8333, 0.2608], ["H", 0.5, 0.3333, 0.2608], ["H", 0.6667, 0.6667, 0.2608], ["H", 0.8333, 0.0, 0.2608], ["H", 0.6667, 0.1667, 0.2608], ["H", 0.8333, 0.5, 0.2608], ["H", 0.0, 0.8333, 0.2608], ["H", 0.0, 0.3333, 0.2608], ["B", 0.5578, 0.0803, 0.7812], ["O", 0.8235, 0.8816, 0.7543], ["Ti", 0.7991, 0.0381, 0.7954], ["Ti", 0.342, 0.0364, 0.8277], ["O", 0.8308, 0.3021, 0.9155], ["O", 0.8526, 0.4478, 0.7016], ["B", 0.546, 0.3806, 0.6562], ["B", 0.6015, 0.4905, 0.8272], ["B", 0.0853, 0.0318, 0.7899], ["O", 0.3664, 0.2735, 0.7406], ["O", 0.7654, 0.8296, 0.8568], ["O", 0.3391, 0.7045, 0.8712], ["O", 0.4638, 0.9699, 0.6445], ["N", 0.0175, 0.1283, 0.794], ["O", 0.7737, 0.5838, 0.7576], ["O", 0.9762, 0.012, 0.964], ["Ti", 0.9151, 0.3118, 0.8388], ["O", 0.5948, 0.6516, 0.7007], ["O", 0.9729, 0.0211, 0.7133], ["O", 0.3412, 0.6601, 0.9637], ["O", 0.1499, 0.8475, 0.6419], ["O", 0.6398, 0.3402, 0.6439], ["O", 0.3223, 0.6733, 0.643], ["O", 0.5001, 0.5237, 0.9629], ["O", 0.6514, 0.3973, 0.8307], ["O", 0.4645, 0.459, 0.8321], ["Ti", 0.1347, 0.2533, 0.8888], ["O", 0.0435, 0.3659, 0.8003], ["B", 0.3606, 0.3359, 0.8458], ["O", 0.1706, 0.341, 0.6423], ["O", 0.013, 0.9783, 0.6409], ["Ti", 0.3613, 0.8119, 0.6702], ["O", 0.3036, 0.9865, 0.9205], ["Ti", 0.1435, 0.4815, 0.7231], ["O", 0.6693, 0.0609, 0.772], ["Ti", 0.0256, 0.3577, 0.9375], ["B", 0.3212, 0.9999, 0.9526], ["O", 0.8216, 0.5201, 0.9086], ["B", 0.316, 0.2224, 0.6685], ["O", 0.257, 0.3582, 0.79], ["Ti", 0.6344, 0.1905, 0.9388], ["O", 0.2906, 0.2485, 0.9061], ["O", 0.1948, 0.8534, 0.8176], ["B", 0.4814, 0.6744, 0.7067], ["N", 0.4844, 0.0304, 0.9607], ["B", 0.1709, 0.8136, 0.7177], ["O", 0.55, 0.2213, 0.9072], ["O", 0.1147, 0.7007, 0.9083], ["O", 0.8476, 0.1536, 0.9638], ["B", 0.0882, 0.0636, 0.6948], ["N", 0.0272, 0.5036, 0.7556], ["O", 0.495, 0.0455, 0.8092], ["B", 0.9343, 0.0966, 0.9499], ["B", 0.0618, 0.8339, 0.823], ["B", 0.8345, 0.4088, 0.8976], ["N", 0.0652, 0.3683, 0.6874], ["B", 0.1097, 0.2801, 0.7939], ["O", 0.3589, 0.5747, 0.7221], ["Ti", 0.954, 0.6745, 0.9304], ["O", 0.3772, 0.2142, 0.8502], ["O", 0.4493, 0.8191, 0.9147], ["N", 0.185, 0.2056, 0.6832], ["O", 0.0838, 0.0036, 0.757], ["O", 0.9787, 0.1547, 0.9227], ["B", 0.9561, 0.9634, 0.7415], ["Ti", 0.9389, 0.8723, 0.8751], ["Ti", 0.7108, 0.6947, 0.7753], ["O", 0.9239, 0.8081, 0.912], ["O", 0.7773, 0.1432, 0.8233], ["Ti", 0.4954, 0.6732, 0.9433], ["O", 0.5261, 0.5871, 0.7662], ["Ti", 0.8441, 0.5435, 0.8363], ["O", 0.1975, 0.861, 0.9642], ["O", 0.6995, 0.842, 0.8066], ["O", 0.2471, 0.0947, 0.7951], ["Ti", 0.3139, 0.0952, 0.7546], ["O", 0.2096, 0.7355, 0.6984], ["N", 0.9375, 0.5038, 0.8092], ["O", 0.9998, 0.4958, 0.9617], ["O", 0.8339, 0.2042, 0.6449], ["O", 0.8568, 0.6693, 0.9644], ["N", 0.5295, 0.4985, 0.6436], ["O", 0.1549, 0.3458, 0.7407], ["O", 0.315, 0.1262, 0.9637], ["Ti", 0.3497, 0.4222, 0.7549], ["O", 0.9826, 0.7535, 0.848], ["Ti", 0.2916, 0.8225, 0.8954], ["O", 0.6756, 0.3357, 0.964], ["B", 0.0909, 0.924, 0.6551], ["O", 0.1138, 0.9538, 0.6843], ["O", 0.1404, 0.4198, 0.9072], ["Ti", 0.9051, 0.3682, 0.6708], ["O", 0.2734, 0.9447, 0.7283], ["O", 0.6522, 0.8225, 0.9629], ["O", 0.2426, 0.3371, 0.8551], ["O", 0.9812, 0.2425, 0.8634], ["O", 0.3106, 0.161, 0.6414], ["B", 0.0071, 0.4658, 0.7866], ["B", 0.4287, 0.7115, 0.8934], ["O", 0.6551, 0.8143, 0.6422], ["Ti", 0.6658, 0.6746, 0.6624], ["O", 0.486, 0.7938, 0.694], ["B", 0.1382, 0.3049, 0.6718], ["O", 0.4536, 0.3064, 0.6794], ["O", 0.8571, 0.4131, 0.8668], ["O", 0.9864, 0.5043, 0.6422], ["O", 0.1485, 0.3399, 0.9645], ["O", 0.0018, 0.8978, 0.8066], ["O", 0.4838, 0.6274, 0.9024], ["N", 0.7165, 0.6373, 0.8189], ["O", 0.0759, 0.0502, 0.8735], ["B", 0.7245, 0.7706, 0.8298], ["O", 0.8238, 0.6786, 0.6434], ["Ti", 0.3652, 0.1431, 0.8936], ["Ti", 0.9032, 0.5601, 0.7361], ["O", 0.0281, 0.7455, 0.7261], ["O", 0.3312, 0.9739, 0.8669], ["O", 0.4963, 0.1326, 0.762]]}, "structure_after_r2scan": {"lattice_angstrom": [[9.228, 5.328, 0.0], [-9.228, 5.328, 0.0], [0.0, 0.0, 45.142]], "sites_fractional": [["Si", 0.9987, 0.5012, 0.607], ["Si", 0.1614, 0.8343, 0.6054], ["Si", 0.9991, 0.997, 0.6055], ["Si", 0.166, 0.3328, 0.607], ["Si", 0.3317, 0.6666, 0.6068], ["Si", 0.3283, 0.1646, 0.6056], ["Si", 0.5027, 0.5001, 0.6062], ["Si", 0.6637, 0.8323, 0.6061], ["Si", 0.4945, 0.9964, 0.6084], ["Si", 0.6615, 0.3337, 0.6072], ["Si", 0.8318, 0.6684, 0.607], ["Si", 0.8328, 0.1733, 0.6097], ["C", 0.1651, 0.6678, 0.5935], ["C", 0.3313, 0.9995, 0.593], ["C", 0.1636, 0.1664, 0.5924], ["C", 0.3336, 0.5001, 0.5939], ["C", 0.4981, 0.8335, 0.5931], ["C", 0.4963, 0.3311, 0.5924], ["C", 0.6664, 0.6679, 0.5921], ["C", 0.8322, 0.0033, 0.5952], ["C", 0.6631, 0.1661, 0.5951], ["C", 0.8304, 0.4997, 0.5939], ["C", 0.9959, 0.8308, 0.5913], ["C", 0.9998, 0.3347, 0.5936], ["Si", 0.1663, 0.6668, 0.5514], ["Si", 0.3334, 1.0, 0.5512], ["Si", 0.1661, 0.1667, 0.5509], ["Si", 0.3336, 0.5001, 0.5515], ["Si", 0.4995, 0.8333, 0.5513], ["Si", 0.4993, 0.3328, 0.5509], ["Si", 0.6668, 0.6668, 0.5509], ["Si", 0.8332, 0.0011, 0.5519], ["Si", 0.6659, 0.1663, 0.5522], ["Si", 0.8327, 0.5, 0.5516], ["Si", 0.9989, 0.8323, 0.5505], ["Si", 0.9997, 0.3332, 0.5517], ["C", 0.1667, 0.5, 0.5375], ["C", 0.3333, 0.8333, 0.5375], ["C", 0.1667, 1.0, 0.5375], ["C", 0.3333, 0.3333, 0.5375], ["C", 0.5, 0.6667, 0.5375], ["C", 0.5, 0.1667, 0.5375], ["C", 0.6667, 0.5, 0.5375], ["C", 0.8333, 0.8333, 0.5375], ["C", 0.6667, 1.0, 0.5375], ["C", 0.8333, 0.3333, 0.5375], ["C", 0.0, 0.6667, 0.5375], ["C", 0.0, 0.1667, 0.5375], ["Si", 0.1667, 0.5, 0.4955], ["Si", 0.3333, 0.8333, 0.4955], ["Si", 0.1667, 1.0, 0.4955], ["Si", 0.3333, 0.3333, 0.4955], ["Si", 0.5, 0.6667, 0.4955], ["Si", 0.5, 0.1667, 0.4955], ["Si", 0.6667, 0.5, 0.4955], ["Si", 0.8333, 0.8333, 0.4955], ["Si", 0.6667, 1.0, 0.4955], ["Si", 0.8333, 0.3333, 0.4955], ["Si", 0.0, 0.6667, 0.4955], ["Si", 0.0, 0.1667, 0.4955], ["C", 0.1667, 0.6667, 0.4815], ["C", 0.3333, 0.0, 0.4815], ["C", 0.1667, 0.1667, 0.4815], ["C", 0.3333, 0.5, 0.4815], ["C", 0.5, 0.8333, 0.4815], ["C", 0.5, 0.3333, 0.4815], ["C", 0.6667, 0.6667, 0.4815], ["C", 0.8333, 0.0, 0.4815], ["C", 0.6667, 0.1667, 0.4815], ["C", 0.8333, 0.5, 0.4815], ["C", 0.0, 0.8333, 0.4815], ["C", 0.0, 0.3333, 0.4815], ["Si", 0.1667, 0.6667, 0.4397], ["Si", 0.3333, 0.0, 0.4397], ["Si", 0.1667, 0.1667, 0.4397], ["Si", 0.3333, 0.5, 0.4397], ["Si", 0.5, 0.8333, 0.4397], ["Si", 0.5, 0.3333, 0.4397], ["Si", 0.6667, 0.6667, 0.4397], ["Si", 0.8333, 0.0, 0.4397], ["Si", 0.6667, 0.1667, 0.4397], ["Si", 0.8333, 0.5, 0.4397], ["Si", 0.0, 0.8333, 0.4397], ["Si", 0.0, 0.3333, 0.4397], ["C", 1.0, 0.5, 0.4259], ["C", 0.1667, 0.8333, 0.4259], ["C", 0.0, 0.0, 0.4259], ["C", 0.1667, 0.3333, 0.4259], ["C", 0.3333, 0.6667, 0.4259], ["C", 0.3333, 0.1667, 0.4259], ["C", 0.5, 0.5, 0.4259], ["C", 0.6667, 0.8333, 0.4259], ["C", 0.5, 1.0, 0.4259], ["C", 0.6667, 0.3333, 0.4259], ["C", 0.8333, 0.6667, 0.4259], ["C", 0.8333, 0.1667, 0.4259], ["Si", 1.0, 0.5, 0.384], ["Si", 0.1667, 0.8333, 0.384], ["Si", 0.0, 0.0, 0.384], ["Si", 0.1667, 0.3333, 0.384], ["Si", 0.3333, 0.6667, 0.384], ["Si", 0.3333, 0.1667, 0.384], ["Si", 0.5, 0.5, 0.384], ["Si", 0.6667, 0.8333, 0.384], ["Si", 0.5, 1.0, 0.384], ["Si", 0.6667, 0.3333, 0.384], ["Si", 0.8333, 0.6667, 0.384], ["Si", 0.8333, 0.1667, 0.384], ["C", 0.1667, 0.6667, 0.37], ["C", 0.3333, 0.0, 0.37], ["C", 0.1667, 0.1667, 0.37], ["C", 0.3333, 0.5, 0.37], ["C", 0.5, 0.8333, 0.37], ["C", 0.5, 0.3333, 0.37], ["C", 0.6667, 0.6667, 0.37], ["C", 0.8333, 0.0, 0.37], ["C", 0.6667, 0.1667, 0.37], ["C", 0.8333, 0.5, 0.37], ["C", 0.0, 0.8333, 0.37], ["C", 0.0, 0.3333, 0.37], ["H", 0.1667, 0.6667, 0.3463], ["H", 0.3333, 0.0, 0.3463], ["H", 0.1667, 0.1667, 0.3463], ["H", 0.3333, 0.5, 0.3463], ["H", 0.5, 0.8333, 0.3463], ["H", 0.5, 0.3333, 0.3463], ["H", 0.6667, 0.6667, 0.3463], ["H", 0.8333, 0.0, 0.3463], ["H", 0.6667, 0.1667, 0.3463], ["H", 0.8333, 0.5, 0.3463], ["H", 0.0, 0.8333, 0.3463], ["H", 0.0, 0.3333, 0.3463], ["Si", 0.0019, 0.5004, 0.9988], ["Si", 0.1735, 0.837, 0.0005], ["Si", 0.9982, 0.0008, 0.0006], ["Si", 0.1677, 0.3348, 0.0012], ["Si", 0.3352, 0.6654, 1.0], ["Si", 0.331, 0.1588, 0.9993], ["Si", 0.5015, 0.5003, 0.9997], ["Si", 0.6658, 0.8306, 0.0001], ["Si", 0.4996, 0.0021, 0.9995], ["Si", 0.6701, 0.3337, 0.0003], ["Si", 0.8391, 0.667, 1.0], ["Si", 0.8357, 0.163, 0.0016], ["C", 0.1676, 0.666, 0.0131], ["C", 0.3356, 0.9996, 0.0157], ["C", 0.1676, 0.1666, 0.0134], ["C", 0.3352, 0.4996, 0.0145], ["C", 0.5006, 0.8342, 0.0135], ["C", 0.4996, 0.331, 0.0122], ["C", 0.6702, 0.6658, 0.0136], ["C", 0.8315, 0.9966, 0.0148], ["C", 0.6699, 0.1661, 0.0137], ["C", 0.836, 0.4997, 0.0139], ["C", 0.0038, 0.8363, 0.0133], ["C", 0.9994, 0.3332, 0.0141], ["Si", 0.1668, 0.6664, 0.0553], ["Si", 0.3338, 0.9997, 0.0563], ["Si", 0.1672, 0.1665, 0.0555], ["Si", 0.3337, 0.4999, 0.0558], ["Si", 0.4998, 0.8337, 0.0554], ["Si", 0.4995, 0.3328, 0.055], ["Si", 0.6674, 0.6664, 0.0554], ["Si", 0.8324, 0.9989, 0.0562], ["Si", 0.6671, 0.1661, 0.0557], ["Si", 0.8339, 0.4998, 0.0556], ["Si", 0.0008, 0.8342, 0.0555], ["Si", 0.9995, 0.3337, 0.0558], ["C", 0.1667, 0.5, 0.0696], ["C", 0.3333, 0.8333, 0.0696], ["C", 0.1667, 1.0, 0.0696], ["C", 0.3333, 0.3333, 0.0696], ["C", 0.5, 0.6667, 0.0696], ["C", 0.5, 0.1667, 0.0696], ["C", 0.6667, 0.5, 0.0696], ["C", 0.8333, 0.8333, 0.0696], ["C", 0.6667, 1.0, 0.0696], ["C", 0.8333, 0.3333, 0.0696], ["C", 0.0, 0.6667, 0.0696], ["C", 0.0, 0.1667, 0.0696], ["Si", 0.1667, 0.5, 0.1116], ["Si", 0.3333, 0.8333, 0.1116], ["Si", 0.1667, 1.0, 0.1116], ["Si", 0.3333, 0.3333, 0.1116], ["Si", 0.5, 0.6667, 0.1116], ["Si", 0.5, 0.1667, 0.1116], ["Si", 0.6667, 0.5, 0.1116], ["Si", 0.8333, 0.8333, 0.1116], ["Si", 0.6667, 1.0, 0.1116], ["Si", 0.8333, 0.3333, 0.1116], ["Si", 0.0, 0.6667, 0.1116], ["Si", 0.0, 0.1667, 0.1116], ["C", 0.1667, 0.6667, 0.1255], ["C", 0.3333, 0.0, 0.1255], ["C", 0.1667, 0.1667, 0.1255], ["C", 0.3333, 0.5, 0.1255], ["C", 0.5, 0.8333, 0.1255], ["C", 0.5, 0.3333, 0.1255], ["C", 0.6667, 0.6667, 0.1255], ["C", 0.8333, 0.0, 0.1255], ["C", 0.6667, 0.1667, 0.1255], ["C", 0.8333, 0.5, 0.1255], ["C", 0.0, 0.8333, 0.1255], ["C", 0.0, 0.3333, 0.1255], ["Si", 0.1667, 0.6667, 0.1673], ["Si", 0.3333, 0.0, 0.1673], ["Si", 0.1667, 0.1667, 0.1673], ["Si", 0.3333, 0.5, 0.1673], ["Si", 0.5, 0.8333, 0.1673], ["Si", 0.5, 0.3333, 0.1673], ["Si", 0.6667, 0.6667, 0.1673], ["Si", 0.8333, 0.0, 0.1673], ["Si", 0.6667, 0.1667, 0.1673], ["Si", 0.8333, 0.5, 0.1673], ["Si", 0.0, 0.8333, 0.1673], ["Si", 0.0, 0.3333, 0.1673], ["C", 1.0, 0.5, 0.1812], ["C", 0.1667, 0.8333, 0.1812], ["C", 0.0, 0.0, 0.1812], ["C", 0.1667, 0.3333, 0.1812], ["C", 0.3333, 0.6667, 0.1812], ["C", 0.3333, 0.1667, 0.1812], ["C", 0.5, 0.5, 0.1812], ["C", 0.6667, 0.8333, 0.1812], ["C", 0.5, 1.0, 0.1812], ["C", 0.6667, 0.3333, 0.1812], ["C", 0.8333, 0.6667, 0.1812], ["C", 0.8333, 0.1667, 0.1812], ["Si", 1.0, 0.5, 0.2231], ["Si", 0.1667, 0.8333, 0.2231], ["Si", 0.0, 0.0, 0.2231], ["Si", 0.1667, 0.3333, 0.2231], ["Si", 0.3333, 0.6667, 0.2231], ["Si", 0.3333, 0.1667, 0.2231], ["Si", 0.5, 0.5, 0.2231], ["Si", 0.6667, 0.8333, 0.2231], ["Si", 0.5, 1.0, 0.2231], ["Si", 0.6667, 0.3333, 0.2231], ["Si", 0.8333, 0.6667, 0.2231], ["Si", 0.8333, 0.1667, 0.2231], ["C", 0.1667, 0.6667, 0.2371], ["C", 0.3333, 0.0, 0.2371], ["C", 0.1667, 0.1667, 0.2371], ["C", 0.3333, 0.5, 0.2371], ["C", 0.5, 0.8333, 0.2371], ["C", 0.5, 0.3333, 0.2371], ["C", 0.6667, 0.6667, 0.2371], ["C", 0.8333, 0.0, 0.2371], ["C", 0.6667, 0.1667, 0.2371], ["C", 0.8333, 0.5, 0.2371], ["C", 0.0, 0.8333, 0.2371], ["C", 0.0, 0.3333, 0.2371], ["H", 0.1667, 0.6667, 0.2608], ["H", 0.3333, 0.0, 0.2608], ["H", 0.1667, 0.1667, 0.2608], ["H", 0.3333, 0.5, 0.2608], ["H", 0.5, 0.8333, 0.2608], ["H", 0.5, 0.3333, 0.2608], ["H", 0.6667, 0.6667, 0.2608], ["H", 0.8333, 0.0, 0.2608], ["H", 0.6667, 0.1667, 0.2608], ["H", 0.8333, 0.5, 0.2608], ["H", 0.0, 0.8333, 0.2608], ["H", 0.0, 0.3333, 0.2608], ["B", 0.5821, 0.0683, 0.784], ["O", 0.8523, 0.8898, 0.7595], ["Ti", 0.8295, 0.0316, 0.797], ["Ti", 0.3722, 0.0365, 0.8287], ["O", 0.8548, 0.3086, 0.916], ["O", 0.8746, 0.4481, 0.7034], ["B", 0.5477, 0.3779, 0.6563], ["B", 0.628, 0.4859, 0.8271], ["B", 0.1155, 0.0328, 0.7924], ["O", 0.4054, 0.2822, 0.7441], ["O", 0.7907, 0.8196, 0.8602], ["O", 0.363, 0.7072, 0.8712], ["O", 0.4762, 0.9744, 0.6446], ["N", 0.0491, 0.1291, 0.7964], ["O", 0.8096, 0.5905, 0.7606], ["O", 0.9781, 0.0136, 0.9645], ["Ti", 0.9398, 0.3091, 0.8396], ["O", 0.6081, 0.6432, 0.7014], ["O", 0.9903, 0.0245, 0.7175], ["O", 0.3478, 0.6597, 0.9639], ["O", 0.147, 0.8464, 0.6416], ["O", 0.6417, 0.3384, 0.6441], ["O", 0.3298, 0.6702, 0.6433], ["O", 0.5036, 0.5194, 0.9636], ["O", 0.6796, 0.3934, 0.8284], ["O", 0.4926, 0.4558, 0.8334], ["Ti", 0.1635, 0.256, 0.8906], ["O", 0.0669, 0.3622, 0.8012], ["B", 0.3864, 0.3323, 0.8466], ["O", 0.1751, 0.3328, 0.6429], ["O", 0.0126, 0.979, 0.6412], ["Ti", 0.3877, 0.8154, 0.6696], ["O", 0.3121, 0.9811, 0.9208], ["Ti", 0.1568, 0.4606, 0.7252], ["O", 0.6989, 0.0589, 0.7744], ["Ti", 0.046, 0.3674, 0.937], ["B", 0.3262, 0.9958, 0.9529], ["O", 0.8473, 0.5263, 0.9083], ["B", 0.3218, 0.2166, 0.6689], ["O", 0.2856, 0.3626, 0.7915], ["Ti", 0.6501, 0.1798, 0.941], ["O", 0.3184, 0.2509, 0.9076], ["O", 0.2247, 0.852, 0.8188], ["B", 0.4952, 0.6666, 0.708], ["N", 0.4892, 0.028, 0.9616], ["B", 0.1941, 0.8312, 0.715], ["O", 0.5705, 0.2086, 0.9083], ["O", 0.138, 0.6888, 0.9108], ["O", 0.8461, 0.151, 0.9634], ["B", 0.094, 0.058, 0.6963], ["N", 0.0509, 0.5001, 0.7568], ["O", 0.5315, 0.0441, 0.8129], ["B", 0.9399, 0.1001, 0.95], ["B", 0.0918, 0.8317, 0.8248], ["B", 0.8549, 0.4112, 0.8979], ["N", 0.0743, 0.3594, 0.6887], ["B", 0.1379, 0.2806, 0.7953], ["O", 0.3744, 0.5675, 0.7243], ["Ti", 0.9784, 0.6706, 0.9334], ["O", 0.4048, 0.2123, 0.8514], ["O", 0.4675, 0.8213, 0.9149], ["N", 0.1923, 0.1987, 0.6843], ["O", 0.1101, 0.001, 0.7595], ["O", 0.995, 0.1629, 0.9236], ["B", 0.982, 0.9676, 0.745], ["Ti", 0.9692, 0.8699, 0.8773], ["Ti", 0.7392, 0.6964, 0.7779], ["O", 0.9659, 0.8154, 0.9141], ["O", 0.8095, 0.1311, 0.8263], ["Ti", 0.5031, 0.6697, 0.9441], ["O", 0.5551, 0.5896, 0.7681], ["Ti", 0.8706, 0.5417, 0.8371], ["O", 0.1997, 0.855, 0.9644], ["O", 0.7249, 0.839, 0.8101], ["O", 0.276, 0.0951, 0.797], ["Ti", 0.337, 0.0955, 0.7554], ["O", 0.2342, 0.7628, 0.6943], ["N", 0.9684, 0.5052, 0.8106], ["O", 0.01, 0.5028, 0.9618], ["O", 0.8384, 0.2025, 0.6456], ["O", 0.8651, 0.6669, 0.9645], ["N", 0.5311, 0.4963, 0.6441], ["O", 0.174, 0.3304, 0.7428], ["O", 0.3157, 0.1191, 0.9641], ["Ti", 0.379, 0.426, 0.7567], ["O", 0.0132, 0.7497, 0.8497], ["Ti", 0.3074, 0.8164, 0.8958], ["O", 0.6847, 0.3303, 0.9641], ["B", 0.0864, 0.9193, 0.6549], ["O", 0.102, 0.9409, 0.6846], ["O", 0.1736, 0.4253, 0.9088], ["Ti", 0.9166, 0.3658, 0.6715], ["O", 0.2919, 0.9674, 0.7245], ["O", 0.656, 0.8203, 0.9637], ["O", 0.2684, 0.3333, 0.8561], ["O", 0.0114, 0.2542, 0.8656], ["O", 0.3164, 0.1563, 0.6418], ["B", 0.0333, 0.4636, 0.7878], ["B", 0.4524, 0.7154, 0.8935], ["O", 0.6527, 0.8128, 0.6426], ["Ti", 0.6683, 0.6737, 0.662], ["O", 0.4996, 0.7865, 0.696], ["B", 0.1448, 0.296, 0.6723], ["O", 0.4584, 0.3038, 0.6799], ["O", 0.8738, 0.4087, 0.867], ["O", 0.9948, 0.5026, 0.6432], ["O", 0.1532, 0.3399, 0.9655], ["O", 0.0317, 0.8992, 0.8096], ["O", 0.5071, 0.6323, 0.9032], ["N", 0.7434, 0.6352, 0.8208], ["O", 0.0981, 0.0516, 0.8759], ["B", 0.7502, 0.766, 0.8329], ["O", 0.8271, 0.6797, 0.6437], ["Ti", 0.3878, 0.14, 0.8947], ["Ti", 0.9323, 0.5634, 0.7373], ["O", 0.06, 0.7482, 0.7279], ["O", 0.3504, 0.9723, 0.8679], ["O", 0.5045, 0.1016, 0.7646]]}, "definitions": "The barrier for holes is the channel's valence edge less the insulator's, and that for electrons is the insulator's conduction edge less the channel's. By our own rule, the glass's valence edge passes over one filled level for every 20 anions, which in oxides usually puts it 0.2 to 0.7 eV under the highest, and with nitrogen can put it further. Its conduction edge passes over up to as many empty levels that are spread over fewer than ten atoms.", "run_times": ["r²SCAN and HSE06 on the channel's crystal (8 atoms): 8 s on 16 vCPUs (Intel Xeon).", "melt, quench and vibrations of the glass with PET-MAD, 6 runs (117 atoms): 2,244 to 2,780 s each on 4 vCPUs (AMD EPYC).", "r²SCAN relaxation of the glass in the DFT code, 6 runs (117 atoms): 202 to 978 s each on 16 vCPUs (AMD EPYC, Intel Xeon).", "levels of the glass in the DFT code, once with HSE06 and twice with dielectric-dependent PBE0, 6 runs (117 atoms): 269 to 354 s each on 16 vCPUs (AMD EPYC).", "melt and quench of the insulator on the channel with PET-MAD, 10 runs (286 atoms): 1,189 to 1,949 s each on 16 vCPUs (AMD EPYC).", "r²SCAN relaxation of the stack in the DFT code, 10 runs (382 atoms): 259 to 404 s each on 16 vCPUs (AMD EPYC, Intel Xeon)."]}